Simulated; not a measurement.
{"formula": "GdHICl", "space_group": "P6_3mc", "property": "refractive index and optical absorption", "method": {"name": "r²SCAN+rVV10 by independent particles, moved to HSE06's gap, without excitons, local fields, phonons or spin–orbit coupling", "program": "dft", "known_error": "We have no test on magnets, and in our tests on 54 other crystals with direct gaps over 1.2 eV, it missed the refractive index measured below the gap by 3% on average."}, "notes": ["In a magnet one shift for all transitions is crude, and those within an ion's own shell, which colour many such crystals, are missing. Local fields would lower the index and the absorption most for light polarised perpendicular to its layers. In our tests on four layered semiconductors, that index less the one within the layers was 0.2 to 0.6 too high, so a large birefringence may be half the real one, and a small one many times too small or of the wrong sign. If p, d or f levels of I form a band edge, spin–orbit coupling mixes them, which can brighten a weak or forbidden transition, though not one that parity forbids, and can shrink the spread between polarisations. r²SCAN+rVV10 misplaces the f levels of Gd, so the transitions from or to them are unreliable.", "Spin–orbit coupling, which is left out, narrows the band gap by an estimated 0.43 eV, and may move the onsets by as much.", "The onsets rest on HSE06's gap, which is too narrow in such halides, and leave out excitons, which lower a real edge and so take back part of that error. In our tests on five, that gap lay from 1.5 eV under the measured edge of absorption to 0.3 above it.", "The remaining notes are on the crystal's structure and ground state.", "The gap of a halide in r²SCAN+rVV10 is typically 25 to 35% too narrow, by our tests.", "With spin–orbit coupling a gap in r²SCAN+rVV10 is usually too narrow, so it needn't be nearer the real one than the gap without.", "r²SCAN+rVV10 can choose the wrong magnetic order, or give one to a crystal that really has none."], "caution": "The crystal's structure or ground state is in some doubt; see the notes after the results.", "values": {"refractive_index_at_long_wavelengths": 2.1, "electronic_permittivity": 4.4, "refractive_index_at_589_nm": 2.15, "refractive_index_at_589_nm_by_polarisation": {"across c": 2.18, "along c": 2.1}, "birefringence_at_long_wavelengths": 0.068, "birefringence_at_589_nm": 0.079, "abbe_number": 27, "onset_of_direct_absorption_at_1_per_μm_eV": 4.37, "onset_above_band_gap_eV": 0.07, "onset_of_direct_absorption_at_10_per_μm_eV": 4.97, "direct_absorption_at_589_nm_per_μm": 0, "efficiency_of_an_ideal_solar_cell_0.5_μm_thick_by_direct_absorption_percent": 0.0}, "structure": {"cell": {"a": 3.911, "c": 14.169}, "sites": [["Gd", "2a", 0, 0, 0], ["H", "2b", "1/3", "2/3", 0.0035], ["I", "2b", "1/3", "2/3", 0.6531], ["Cl", "2b", "1/3", "2/3", 0.3804]], "relaxed_in": "r²SCAN+rVV10", "starting_structure": "a calculated one from the Open Quantum Materials Database"}, "ground_state": {"method": "r²SCAN+rVV10", "program": "dft", "energy_above_hull_meV_per_atom": 12, "magnetic_order": "antiferromagnetic"}, "notes_on_the_results": {"notes": ["Every transition is moved up by 1.37 eV, which makes the least direct gap 4.34 eV, as in HSE06. The band gap in HSE06 is 4.30 eV, and without phonons nothing is absorbed between the two.", "The transition across r²SCAN+rVV10's least direct gap is weak: its Kane energy 2|p|²/m is 0.05 eV, as a mean over polarisations (0.07 across c and 0.01 along c). That is summed over the 4 transitions within about 0.03 eV of the lowest. The first transition at that point whose mean Kane energy is 1 eV or more lies 1.06 eV higher.", "Some polarisation reaches 1 per μm at 4.36 eV, and at 4.45 eV all of them do, a spread of 0.09 eV. By axis, it is first reached at 4.37 eV across c and 4.45 eV along c.", "Up to 11 eV, the mean ε₂, smoothed by 0.1 eV, has peaks of 7.1 at 7.3 eV, 6.3 at 9.0 eV and 4.9 at 10.0 eV.", "The remaining notes are on the crystal's structure and ground state.", "The ground state's band edges weren't searched for again with spin–orbit coupling, so its gap with that may be too wide."]}, "run_times": {"this_property": ["HSE06 single point with band energies (32 atoms, 12 k-points, bands at 8 k-points, spin-polarised): 4.2 min on 32 vCPUs (Intel Xeon).", "r²SCAN+rVV10 single point with independent-particle optics (32 atoms, 108 k-points, 406 bands, k·p interpolation between the k-points, spin-polarised): 4.3 min on 16 vCPUs (AMD EPYC).", "r²SCAN+rVV10 single point with independent-particle optics (32 atoms, 108 k-points, 1 k-point for the optics, 158 empty bands, spin-polarised): 5.5 min on 16 vCPUs (Intel Xeon).", "Together these used 4.9 vCPU-hours."]}}